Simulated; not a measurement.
{"material": "amorphous SiO₂/largely crystalline HfO₂ with an oxide layer of 75% Zr and 25% Lu", "family": "dipole layers between amorphous silica and largely crystalline hafnia", "design": {"dopant": "Zr", "codopant": "Lu", "share": 25}, "added_cations_1e14_per_cm2": {"Lu": 1.81, "Zr": 5.44}, "method": "Learned potentials made this structure. NEP89 quenched the two films, and PET-MAD relaxed them, and then, with every mass set to 25 u, melted the middle of the stack at 5000 K, held it at 3200 K for 4.5 ps, cooled it to 1400 K in 9 ps and then to 100 K, and relaxed it. r²SCAN at 500 eV (PAW, Γ point, dipole correction) then relaxed it for up to 12 steps, towards 0.12 eV/Å. Atoms tagged 0 stayed where the potentials put them, and those tagged 2 moved as one body. The undoped stacks' and crystalline oxides' values were calculated beforehand in the DFT code, with the same PAW files. A threshold shift is the vacuum step of a blank, which is the same stack with a layer of HfO₂, less this stack's.", "check_against_measurements": "This method missed its check: for six elements, differences between mean shifts were 0.32 V off, where 0.25 was allowed and predicting no change gives 0.44. That supports a large change's direction, and not its size. The other quantities are unchecked. No measured shift was compared for Lu. No measured shift was compared for Zr.", "limits": "There is no silicon channel, gate metal or fixed charge, and the layer was put at the interface by hand. The potentials have no explicit long-range electrostatics. PET-MAD's energies favour large dipoles more than r²SCAN's do, so it probably exaggerates differences between layers. The slab's free faces can set its gap. The melt's height is fixed by an assumed volume for each oxide, which the added thickness mostly repeats.", "note": "This is one small glass. Its step scatters from glass to glass by 0.6 to 1.2 V, depending on the layer, so only the mean of many is a prediction. A state's shares are as the DFT code divides it among the atoms, and another division would give other shares.", "zero_of_the_shifts": "The blank only adds HfO₂ to HfO₂, which should shift nothing, yet its vacuum step lies 0.26 ± 0.05 V from that of the stack with no layer, for an unknown cause. So the zero of these shifts is unsure by about that much, and those from the blank were mostly more negative than the measured ones. This layer's mean shift is negative from the blank and positive from the stack with no layer, so the calculation doesn't show which way it moves a threshold.", "threshold_shift_of_all_cells_V": {"mean": -0.093, "standard_error": 0.061, "cells": 127, "mean_from_the_stack_with_no_layer": 0.165}, "r2SCAN": {"vacuum_step_hafnia_less_silica_eV": -1.798, "slab_gap_eV": 3.747, "highest_filled_state_shares": {"O": 0.92, "Si": 0.03, "Hf": 0.0, "Zr": 0.0, "Lu": 0.04}, "lowest_empty_state_shares": {"O": 0.33, "Si": 0.0, "Hf": 0.13, "Zr": 0.54, "Lu": 0.0}, "threshold_shift_V": -0.059, "largest_force_left_eV_per_angstrom": 0.117, "dopants": {"Lu": {"effective_coordination_number": 4.8, "oxygen_bond_angstrom": 2.173, "share_of_its_oxygens_on_Si": 0.4, "share_of_its_oxygens_on_Hf": 0.4}, "Zr": {"effective_coordination_number": 5.31, "oxygen_bond_angstrom": 2.082, "share_of_its_oxygens_on_Si": 0.31, "share_of_its_oxygens_on_Hf": 0.62}}, "Si_O_Si_bridges": 41, "oxygens_on_one_Si": 14, "O_O_bonds": 0}, "structure_from_the_learned_potentials": {"cell_angstrom": [10.5, 10.5, 29.0], "elements": "O O Si O Si O O O O O Si Si O O O O O O O Si O O Si O O O O O Si O O O O Si O Si O Si O O Si O O O Si O O O Si O Si Si Si Si Si O O O O O O O O O Si Si Si Si O Si O Si Hf O O O Hf Hf O O O O O O Hf Hf O O O O O O O O O O O O O O O Hf Hf O O Hf Hf O O Hf Hf O O O Hf O O Hf Hf Hf O Hf O O O O O Hf O O Hf Hf O Hf O O O O Hf Hf O O Hf Hf O Zr Zr O O O Zr O O O O O Lu O Zr Zr Lu O Zr O O O O", "tags": "00010011011110000011101100110101000001010110010010111111110011111000000011221221212122212111122122222211211112222122112211212112221121111212111211111111111111111111111", "positions_angstrom": [[3.497, 2.172, 6.243], [4.709, 10.22, 8.57], [0.591, 2.062, 8.605], [7.406, 2.59, 9.328], [2.102, 1.363, 6.253], [1.678, 7.81, 5.145], [0.831, 1.772, 10.182], [1.98, 2.097, 12.563], [9.574, 1.588, 8.261], [0.956, 9.652, 14.326], [6.689, 3.988, 9.742], [9.213, 4.752, 11.248], [5.314, 3.83, 10.598], [1.025, 2.388, 5.588], [9.637, 4.157, 6.336], [4.038, 8.484, 5.797], [7.383, 0.137, 8.212], [5.687, 0.768, 6.403], [1.531, 6.927, 15.951], [4.318, 4.915, 11.355], [10.067, 5.652, 10.155], [10.448, 8.305, 8.878], [4.608, 1.033, 9.552], [7.676, 4.805, 10.774], [1.365, 6.654, 7.526], [8.922, 6.267, 7.957], [8.461, 7.663, 10.409], [2.345, 7.779, 9.793], [2.509, 8.99, 5.903], [9.493, 8.87, 12.623], [2.26, 10.498, 5.378], [3.256, 1.326, 10.289], [4.19, 7.248, 8.174], [8.236, 1.189, 9.08], [9.948, 6.637, 5.61], [6.011, 10.142, 7.544], [7.526, 5.428, 5.916], [3.953, 7.534, 9.774], [5.747, 3.474, 6.318], [2.06, 4.926, 14.511], [4.978, 2.168, 6.857], [9.837, 5.241, 12.683], [9.508, 3.129, 11.497], [4.911, 2.234, 8.501], [9.001, 5.64, 6.465], [7.806, 6.963, 12.979], [5.216, 6.1, 6.278], [1.629, 1.094, 7.802], [8.86, 1.636, 11.926], [0.963, 3.523, 7.965], [2.601, 6.463, 14.759], [9.48, 6.983, 9.323], [5.489, 9.75, 11.566], [1.961, 1.196, 11.248], [8.184, 8.145, 11.955], [4.535, 6.228, 10.444], [4.853, 5.272, 12.844], [10.047, 0.921, 12.775], [6.573, 4.87, 8.371], [2.074, 9.091, 7.456], [6.941, 9.183, 11.92], [5.678, 0.637, 10.727], [8.621, 0.732, 10.585], [1.966, 10.142, 11.765], [10.037, 10.037, 13.622], [6.244, 4.941, 6.764], [4.938, 7.596, 6.806], [1.471, 7.997, 8.451], [6.199, 8.6, 7.078], [1.042, 6.544, 5.927], [1.518, 5.007, 5.643], [0.704, 3.779, 6.363], [9.853, 9.227, 19.4], [4.512, 2.904, 19.142], [6.336, 6.502, 22.04], [9.836, 3.979, 21.85], [6.227, 4.209, 19.689], [8.085, 5.386, 22.332], [8.081, 9.266, 23.786], [8.248, 10.351, 20.229], [6.335, 3.977, 21.848], [8.03, 5.019, 20.244], [2.835, 6.501, 22.041], [4.038, 6.224, 15.492], [4.584, 5.387, 22.332], [1.084, 0.139, 22.318], [8.088, 6.827, 23.852], [8.712, 6.939, 16.087], [9.834, 1.258, 22.032], [2.509, 0.016, 17.884], [5.084, 2.739, 13.971], [10.486, 9.929, 17.458], [4.532, 5.32, 20.079], [4.582, 9.266, 23.789], [4.585, 6.826, 23.855], [1.239, 5.337, 20.261], [6.332, 9.23, 21.836], [4.583, 4.013, 23.801], [9.835, 6.504, 22.03], [4.583, 1.571, 23.846], [9.835, 9.232, 21.834], [6.336, 7.976, 23.422], [2.727, 9.358, 13.41], [2.693, 5.132, 17.908], [2.835, 9.227, 21.836], [5.325, 2.215, 17.362], [9.873, 5.479, 19.67], [4.502, 10.259, 20.219], [9.44, 1.748, 17.341], [1.084, 5.387, 22.331], [9.835, 7.974, 23.417], [1.086, 4.013, 23.803], [1.084, 1.57, 23.848], [5.806, 7.646, 16.64], [2.835, 7.976, 23.423], [2.834, 1.253, 22.03], [7.012, 2.924, 18.377], [4.892, 9.575, 16.544], [9.835, 2.72, 23.43], [6.334, 2.719, 23.428], [10.023, 4.63, 17.928], [0.927, 1.418, 17.916], [8.083, 4.012, 23.804], [1.49, 2.619, 19.332], [2.833, 3.977, 21.847], [8.074, 9.284, 18.004], [3.59, 8.203, 17.956], [4.583, 0.137, 22.316], [1.08, 6.825, 23.852], [6.334, 1.254, 22.034], [8.272, 0.214, 16.556], [2.815, 4.032, 19.666], [8.084, 1.57, 23.85], [2.732, 9.41, 19.64], [0.989, 10.426, 20.103], [7.122, 1.908, 15.956], [6.461, 5.536, 18.093], [1.083, 9.265, 23.788], [1.667, 8.775, 16.893], [8.084, 0.14, 22.317], [6.169, 7.854, 19.232], [4.892, 4.045, 16.611], [6.404, 9.673, 19.684], [2.834, 2.719, 23.426], [7.546, 1.644, 12.877], [4.53, 6.232, 17.586], [8.703, 5.883, 14.407], [9.217, 7.294, 19.187], [4.579, 8.717, 10.721], [4.582, 1.014, 15.897], [7.53, 7.298, 17.67], [1.226, 8.196, 18.857], [7.25, 4.685, 15.007], [5.829, 0.216, 18.012], [1.521, 2.68, 16.538], [2.614, 7.385, 13.443], [1.327, 4.007, 12.698], [2.761, 4.569, 11.404], [1.106, 4.572, 16.477], [5.271, 4.538, 14.62], [8.378, 3.55, 16.75], [3.19, 9.183, 15.479], [6.091, 1.101, 14.215], [4.736, 10.116, 13.007], [9.088, 10.275, 14.895], [9.934, 4.416, 15.341], [6.562, 9.922, 15.463]]}, "structure_after_r2SCAN": {"cell_angstrom": [10.5, 10.5, 29.0], "elements": "O O Si O Si O O O O O Si Si O O O O O O O Si O O Si O O O O O Si O O O O Si O Si O Si O O Si O O O Si O O O Si O Si Si Si Si Si O O O O O O O O O Si Si Si Si O Si O Si Hf O O O Hf Hf O O O O O O Hf Hf O O O O O O O O O O O O O O O Hf Hf O O Hf Hf O O Hf Hf O O O Hf O O Hf Hf Hf O Hf O O O O O Hf O O Hf Hf O Hf O O O O Hf Hf O O Hf Hf O Zr Zr O O O Zr O O O O O Lu O Zr Zr Lu O Zr O O O O", "tags": "00010011011110000011101100110101000001010110010010111111110011111000000011221221212122212111122122222211211112222122112211212112221121111212111211111111111111111111111", "positions_angstrom": [[3.497, 2.172, 6.243], [4.709, 10.22, 8.57], [0.591, 2.062, 8.605], [7.419, 2.587, 9.329], [2.102, 1.363, 6.253], [1.678, 7.81, 5.145], [0.856, 1.798, 10.182], [2.044, 1.909, 12.591], [9.574, 1.588, 8.261], [0.968, 9.571, 14.229], [6.711, 3.987, 9.737], [9.274, 4.757, 11.163], [5.361, 3.788, 10.617], [1.025, 2.388, 5.588], [9.637, 4.157, 6.336], [4.038, 8.484, 5.797], [7.383, 0.137, 8.212], [5.687, 0.768, 6.403], [1.549, 6.902, 15.693], [4.283, 4.835, 11.306], [10.105, 5.666, 10.081], [10.448, 8.305, 8.878], [4.621, 1.03, 9.54], [7.722, 4.801, 10.744], [1.365, 6.654, 7.526], [8.922, 6.267, 7.957], [8.421, 7.658, 10.33], [2.338, 7.779, 9.793], [2.509, 8.99, 5.903], [9.538, 8.828, 12.495], [2.26, 10.498, 5.378], [3.278, 1.283, 10.293], [4.19, 7.248, 8.174], [8.236, 1.189, 9.08], [9.948, 6.637, 5.61], [6.011, 10.142, 7.544], [7.526, 5.428, 5.916], [3.929, 7.48, 9.756], [5.747, 3.474, 6.318], [2.158, 4.873, 14.345], [4.978, 2.168, 6.857], [9.931, 5.273, 12.561], [9.564, 3.132, 11.446], [4.911, 2.234, 8.501], [9.001, 5.64, 6.465], [7.799, 6.941, 12.86], [5.216, 6.1, 6.278], [1.629, 1.094, 7.802], [8.902, 1.644, 11.867], [0.963, 3.523, 7.965], [2.663, 6.425, 14.553], [9.487, 6.994, 9.29], [5.514, 9.711, 11.487], [1.961, 1.123, 11.205], [8.189, 8.143, 11.871], [4.423, 6.113, 10.347], [4.788, 5.354, 12.754], [10.078, 0.909, 12.715], [6.573, 4.87, 8.371], [2.074, 9.091, 7.456], [6.974, 9.213, 11.891], [5.712, 0.618, 10.688], [8.655, 0.705, 10.559], [1.865, 10.041, 11.591], [10.06, 9.99, 13.506], [6.244, 4.941, 6.764], [4.938, 7.596, 6.806], [1.471, 7.997, 8.451], [6.199, 8.6, 7.078], [1.042, 6.544, 5.927], [1.518, 5.007, 5.643], [0.704, 3.779, 6.363], [9.894, 9.215, 19.106], [4.54, 2.871, 18.905], [6.386, 6.51, 21.701], [9.886, 3.987, 21.511], [6.285, 4.2, 19.369], [8.136, 5.395, 21.993], [8.131, 9.274, 23.447], [8.284, 10.36, 19.906], [6.386, 3.986, 21.51], [8.07, 5.028, 19.925], [2.885, 6.51, 21.703], [4.08, 6.243, 15.331], [4.635, 5.396, 21.993], [1.134, 0.148, 21.979], [8.139, 6.835, 23.513], [8.873, 6.988, 15.876], [9.884, 1.267, 21.693], [2.514, 0.017, 17.556], [5.07, 2.81, 13.751], [10.479, 9.928, 17.19], [4.577, 5.353, 19.694], [4.633, 9.275, 23.451], [4.635, 6.834, 23.516], [1.295, 5.346, 19.94], [6.382, 9.238, 21.498], [4.633, 4.021, 23.462], [9.885, 6.513, 21.691], [4.633, 1.579, 23.508], [9.886, 9.241, 21.496], [6.386, 7.985, 23.084], [2.726, 9.304, 13.21], [2.75, 5.126, 17.624], [2.885, 9.236, 21.497], [5.344, 2.185, 17.114], [9.922, 5.474, 19.38], [4.557, 10.261, 19.875], [9.445, 1.74, 17.055], [1.134, 5.395, 21.992], [9.886, 7.983, 23.078], [1.136, 4.021, 23.464], [1.134, 1.579, 23.51], [5.885, 7.646, 16.369], [2.885, 7.984, 23.084], [2.884, 1.262, 21.692], [7.05, 2.878, 18.126], [4.934, 9.543, 16.249], [9.885, 2.729, 23.091], [6.385, 2.728, 23.09], [10.04, 4.626, 17.65], [0.925, 1.403, 17.63], [8.134, 4.021, 23.466], [1.484, 2.648, 19.02], [2.883, 3.986, 21.508], [8.085, 9.24, 17.746], [3.64, 8.217, 17.69], [4.633, 0.146, 21.978], [1.13, 6.834, 23.514], [6.384, 1.262, 21.695], [8.208, 0.218, 16.345], [2.854, 4.012, 19.347], [8.134, 1.579, 23.512], [2.778, 9.421, 19.296], [1.03, 10.444, 19.779], [7.094, 1.921, 15.708], [6.547, 5.501, 17.77], [1.134, 9.274, 23.45], [1.637, 8.788, 16.56], [8.135, 0.149, 21.978], [6.158, 7.796, 18.934], [4.924, 4.004, 16.408], [6.45, 9.62, 19.37], [2.885, 2.728, 23.088], [7.582, 1.727, 12.779], [4.582, 6.296, 17.438], [8.796, 5.894, 14.234], [9.259, 7.287, 18.915], [4.637, 8.624, 10.688], [4.577, 1.004, 15.649], [7.594, 7.26, 17.393], [1.257, 8.206, 18.541], [7.312, 4.724, 14.834], [5.936, 0.185, 17.69], [1.545, 2.64, 16.247], [2.648, 7.342, 13.229], [1.308, 3.822, 12.657], [2.766, 4.348, 11.36], [1.16, 4.54, 16.249], [5.319, 4.577, 14.472], [8.399, 3.54, 16.485], [3.228, 9.15, 15.228], [6.034, 1.144, 13.98], [4.7, 10.104, 12.875], [9.076, 10.2, 14.741], [9.998, 4.358, 15.089], [6.557, 9.933, 15.149]]}, "run_times": ["melt and quench of 2 cells with the learned potential PET-MAD, 64 runs (167 atoms): 2,313 to 8,141 s each on 4 vCPUs (AMD EPYC, Intel Xeon).", "r²SCAN relaxation, 128 runs (167 atoms): 123 to 738 s each on 16 vCPUs (AMD EPYC, Intel Xeon).", "HSE06 single point, 4 runs (167 atoms): 659 to 696 s each on 16 vCPUs (AMD EPYC)."]}